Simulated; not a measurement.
{"formula": "RbNaPbF6", "space_group": "P312", "property": "orbital make-up of the electronic states", "method": {"name": "r²SCAN, with Löwdin's projections of the states", "program": "our DFT code", "known_error": "In our tests on 61 crystals, our DFT code and VASP agreed within 0.05 eV on a centre and 1 point on a share nine times in ten, but another choice of orbitals often changes a share by 10 to 60% of itself, and typically moves a centre by 0.1 eV, or by 0.3 for an early metal's d and 0.7 for a metal's p."}, "notes": ["Our DFT code projects the states on free atoms' orbitals, made orthogonal by Löwdin's method, and our own script averages over energy, so counts and shares are approximate.", "A shell's centre is the mean energy of the middle 80% of its filled states, over all its element's atoms, and its marks are the means around their 10% and 90% points. Its count includes its share of the bonds, so a formally empty shell has one too.", "What a shell has below the lowest energy that is counted, as in the 2s bands of N, O and F, is left out, so its count can be short.", "Energies are from the valence-band top, and states are counted down to −12 eV, or −17 for Rb 4p and Pb 6s. A shell may have gaps between its marks, so its centre is a mean and needn't be a level. Weight in a distant band can pull a mark far out, and the centre too.", "The shares of the highest filled and the lowest empty state are means over any states that are degenerate with them. Those within 0.3 eV can differ, since a flatter band nearby can outweigh that state.", "The rest of the states lies in shells that aren't named, such as most elements' outer s, or in no orbital, as between the atoms. Most metals' empty p shells aren't projected on, so their neighbours' counts and shares take in part of that weight.", "These states are calculated without spin–orbit coupling, which would split Pb 6p and Rb 4p.", "The remaining notes are on the crystal's structure and ground state.", "The gap of a halide in r²SCAN is typically 25 to 35% too narrow, by our tests."], "values": {"filled_shells": {"Rb 4p": {"electrons_per_atom": 6.0, "centre_eV": -5.88, "lower_mark_eV": -6.0, "upper_mark_eV": -5.6}, "Pb 6s": {"electrons_per_atom": 0.8, "centre_eV": -5.21, "lower_mark_eV": -5.7, "upper_mark_eV": -5.1}, "Pb 6p": {"electrons_per_atom": 0.7, "centre_eV": -2.09, "lower_mark_eV": -2.2, "upper_mark_eV": -1.5}, "F 2p": {"electrons_per_atom": 5.6, "centre_eV": -0.68, "lower_mark_eV": -2.3, "upper_mark_eV": -0.1}}, "shares_within_0.3_eV_of_the_valence_band_top_percent": {"F 2p": 98, "the rest": 2}, "shares_within_0.3_eV_of_the_conduction_band_bottom_percent": {"Pb 6s": 39, "F 2p": 39, "the rest": 22}, "shares_of_the_highest_filled_state_percent": {"F 2p": 96, "the rest": 4}, "shares_of_the_lowest_empty_state_percent": {"F 2p": 35, "Pb 6s": 35, "the rest": 30}}, "structure": {"cell": {"a": 5.888, "c": 5.86}, "sites": [["Rb", "1a", 0, 0, 0], ["Na", "1d", "1/3", "2/3", 0.5], ["Pb", "1f", "2/3", "1/3", 0.5], ["F", "6l", 0.3877, 0.0281, 0.6979]], "relaxed_in": "r²SCAN", "starting_structure": "a calculated one from the Alexandria database"}, "ground_state": {"method": "r²SCAN", "program": "our DFT code", "energy_above_hull_meV_per_atom": 20, "magnetic_order": "none"}, "notes_on_the_results": {"notes": ["The highest energy at which Rb 4p holds most of the states is −5.84 eV, and the next band begins 0.55 eV above that."]}, "run_times": {"this_property": ["Our DFT code, r²SCAN single point with density of states (9 atoms, 5×5×5 k-mesh, 1,210-point k-mesh for the density of states): 16 s on 16 vCPUs (Intel Xeon)."]}}